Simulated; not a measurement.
{"formula": "BaMg2Si2", "space_group": "P2_1/m", "property": "plasma frequency and Fermi velocity", "method": {"name": "r²SCAN", "program": "The DFT code and BoltzTraP2 26.3.1", "known_error": "In our tests on 28 metals, its plasma frequencies missed the measured ones by 13% in the median and were mostly too high, most of all in the magnets Fe and FeSn, at 1.7 and 2.6 times the measured."}, "notes": ["BoltzTraP2 interpolated the bands from 1775 irreducible k-points. The sums over the Fermi surface are at 300 K, without spin–orbit coupling. The plasma frequency is Drude's, unscreened. All electrons are taken to have one mean free path λ, which isn't calculated. Correlations that make electrons heavier are left out."], "values": {"plasma_frequency_eV": 2.14, "rms_fermi_velocity_1e5_m_per_s": 5.28, "resistivity_times_mean_free_path_1e-16_ohm_m2": 67.9, "lowest_plasma_frequency_eV": 0.51, "highest_plasma_frequency_eV": 3.41, "resistivity_times_mean_free_path_along_best_axis_1e-16_ohm_m2": 31.4, "resistivity_times_mean_free_path_along_worst_axis_1e-16_ohm_m2": 569}, "structure": {"cell": {"a": 4.738, "b": 4.466, "c": 11.465, "beta": 93.99}, "sites": [["Ba", "2e", 0.2054, 0.25, 0.2558], ["Mg", "2e", 0.3352, 0.25, 0.8775], ["Mg", "2e", 0.7489, 0.25, 0.4998], ["Si", "2e", 0.2722, 0.25, 0.637], ["Si", "2e", 0.8562, 0.25, 0.99]], "relaxed_in": "r²SCAN", "starting_structure": "a calculated one from the Alexandria database"}, "ground_state": {"method": "r²SCAN", "program": "dft", "energy_above_hull_meV_per_atom": 50, "magnetic_order": "none"}, "notes_on_the_results": {"notes": ["The plasma frequency is 3.41 eV along b, 1.38 along a and 0.51 normal to the ab plane, with a root mean square of 2.14. On their own k-mesh, these sums have 0.15 states per eV and atom at the Fermi level.", "The resistivity times λ is 31.4 × 10⁻¹⁶ Ω m² along b, 94.3 along a and 569 normal to the ab plane, with a harmonic mean of 67.9.", "The remaining notes are on the crystal's structure and ground state.", "The crystal lies 50 meV per atom above another structure of this formula, a measured one (COD 7222654) in space group I4/mmm."]}, "run_times": {"this_property": ["r²SCAN single point with band energies, 7 runs (10 atoms, 196 k-points): from 5 s (bands at 242 k-points) to 39 s (bands at 1,775 k-points) on 16 vCPUs, summing to 2.2 min.", "BoltzTraP2, band interpolation and Boltzmann transport, 4 runs (10 atoms, 5 bands): from 3 s (88 irreducible k-points) to 16 s (1,775 irreducible k-points) on 4 vCPUs (AMD EPYC), summing to 26 s.", "Together these used 37 vCPU-minutes."]}}